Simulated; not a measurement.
{"formula": "Ti3Mn", "space_group": "P4/mmm", "property": "magnetic ground state among collinear orders", "method": {"name": "r²SCAN", "program": "dft", "known_error": "On metals with no moment on V to Ni or in an f shell in our tests, it told rightly whether a magnet has a net moment or is an antiferromagnet in 4 of 7, gave moments to 7 of 18 that have no magnetic order, and made weak magnets' moments several times too large. Its competing phases and elements may have used any of our builds. Put on one zero, their energies agreed within 0.13 meV per atom in nine of ten, but about one magnetic run in fifty ended in another state."}, "notes": ["The moments are spins alone, and a site's is that within a sphere whose radius is about 0.4 of its atom's shortest bond.", "A label such as Ti1 counts that element's sites, in the structure's order.", "r²SCAN can give a metal moments that are too large, or that the real one lacks, and can choose the wrong order."], "caution": "Some of these results are doubtful; see the notes after them.", "values": {"magnetic_order": "antiferromagnetic", "kind_of_order_is_decided_in_this_method": true, "net_moment_μB_per_formula_unit": 0.0, "site_moments_μB": {"Ti1": [0.8, -0.8], "Mn": [0.07, -0.07]}, "list_of_orders": [{"order": "the ground state's order (spins opposed in all of the Ti1–Ti1 pairs at 3.00 Å)", "energy_meV_per_magnetic_atom": -29}, {"order": "spins opposed in half of the Ti1–Ti1 pairs at 3.00 Å (0.5 μB on Ti)", "energy_meV_per_magnetic_atom": -3.1}, {"order": "no moments", "energy_meV_per_magnetic_atom": 0}]}, "structure": {"cell": {"a": 3.004, "c": 6.772}, "sites": [["Ti", "1a", 0, 0, 0], ["Ti", "2h", 0.5, 0.5, 0.2907], ["Mn", "1b", 0, 0, 0.5]], "relaxed_in": "r²SCAN", "starting_structure": "a calculated one from the Alexandria database"}, "ground_state": {"method": "r²SCAN", "program": "dft", "energy_above_hull_meV_per_atom": 49}, "notes_on_the_results": {"notes": ["By their coarse meshes of k-points, the list's energies can be several meV off.", "Another structure of this formula, one from Alexandria in space group Immm, lies 47 meV per atom below the crystal.", "Spins are opposed in all of the Ti1–Ti1 pairs at 3.00 Å and in none at 4.25 Å. The spins form alternating (110) layers, 2.1 Å apart.", "This is the lowest state found from 13 collinear starts. The list's distances and energies, per magnetic atom, are from rougher runs with fewer k-points, on the structure relaxed from parallel spins. With the two compared states relaxed and with the full k-points, this state lies 32 meV per magnetic atom below the state without moments. The atoms that count as magnetic here are 1/3 of the Ti."]}}